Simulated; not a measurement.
{"formula": "Sb2(SO4)3", "space_group": "R-3", "property": "refractive index and optical absorption", "method": {"name": "r²SCAN by independent particles, moved to HSE06's gap, without excitons, local fields, phonons or spin–orbit coupling", "program": "dft", "known_error": "In our tests on 54 crystals with direct gaps over 1.2 eV, it missed the refractive index measured below the gap by 3% on average, while Abbe numbers were about a quarter too high, and absorption near the edge was often only half the measured."}, "notes": ["If p, d or f levels of Sb form a band edge, spin–orbit coupling mixes them, which can brighten a weak or forbidden transition, though not one that parity forbids.", "Coordinates of k are in the reciprocal axes of the conventional cell.", "The remaining notes are on the crystal's structure and ground state.", "The gap in r²SCAN is typically 20 to 30% too narrow, by our tests.", "With spin–orbit coupling a gap in r²SCAN is usually too narrow, so it needn't be nearer the real one than the gap without."], "caution": "Some of these results are doubtful; see the notes after them.", "structure": {"cell": {"a": 9.461, "c": 20.737}, "sites": [["Sb", "6c", 0, 0, 0.1294], ["Sb", "6c", 0, 0, 0.3618], ["S", "18f", 0.0092, 0.2602, 0.2504], ["O", "18f", 0.0109, 0.7612, 0.0858], ["O", "18f", -0.008, 0.1757, 0.187], ["O", "18f", 0.0355, 0.5217, 0.0687], ["O", "18f", 0.0713, 0.8744, 0.6996]], "relaxed_in": "r²SCAN", "starting_structure": "a calculated one from the Alexandria database"}, "values": {"refractive_index_at_long_wavelengths": 1.71, "electronic_permittivity": 2.93, "refractive_index_at_589_nm": 1.74, "refractive_index_at_589_nm_by_polarisation": {"across c": 1.77, "along c": 1.69}, "birefringence_at_long_wavelengths": 0.071, "birefringence_at_589_nm": 0.078, "abbe_number": 37, "onset_of_direct_absorption_at_1_per_μm_eV": 5.84, "onset_above_band_gap_eV": 0.06, "onset_of_direct_absorption_at_10_per_μm_eV": 5.99, "direct_absorption_at_589_nm_per_μm": 0, "efficiency_of_an_ideal_solar_cell_0.5_μm_thick_by_direct_absorption_percent": 0.0}, "ground_state": {"method": "r²SCAN", "program": "dft", "energy_above_hull_meV_per_atom": 21, "magnetic_order": "none"}, "notes_on_the_results": {"notes": ["Every transition is moved up by 0.87 eV, which makes the least direct gap 5.79 eV, as in HSE06. That is also its band gap.", "The transition across r²SCAN's least direct gap, at the zone-boundary point k = (0, 0, 1.5), is forbidden or nearly so: its Kane energy 2|p|²/m is under 0.01 eV. The first transition at that point whose mean Kane energy is 1 eV or more lies 0.33 eV higher.", "The polarisations' onsets lie close together: their spread, from where one reaches 1 per μm to where all do, is 0.01 eV.", "Up to 13 eV, the mean ε₂, smoothed by 0.1 eV, has peaks of 2.6 at 6.3 eV, 3.9 at 6.8 eV and 3.0 at 8.5 eV.", "Spin–orbit coupling, which is left out, narrows the least direct gap by 0.11 eV, and may move the onsets by as much.", "The onsets share the error of HSE06's gap. In our tests on crystals other than halides to which it gave 4 to 6 eV, HSE06 missed 14 measured band gaps by 0.4 eV on average, nearly always too narrow, and 28 edges of absorption by as much, either way.", "The remaining notes are on the crystal's structure and ground state.", "The crystal lies 21 meV per atom above another structure of this formula, one from OQMD in space group P2_1/c."]}, "run_times": {"this_property": ["HSE06 single point with band energies (34 atoms, 16 k-points, bands at 3 k-points): 30 s on 16 vCPUs (Intel Xeon).", "r²SCAN single point with independent-particle optics (34 atoms, 50 k-points, 230 bands, k·p interpolation between the k-points): 45 s on 16 vCPUs (Intel Xeon).", "r²SCAN single point with independent-particle optics (34 atoms, 50 k-points, 1 k-point for the optics, 68 empty bands): 23 s on 16 vCPUs (Intel Xeon).", "Together these used 26 vCPU-minutes."]}}